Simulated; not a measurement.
{"formula": "MgMn2AsO4", "space_group": "C2/c", "property": "Bader charges", "method": {"name": "r²SCAN+U (U = 1.7 eV on Mn), with Bader's analysis of the density", "program": "our DFT code", "known_error": "In our tests on over 100 crystals, our DFT code's and VASP's mean charges of an element differed by 0.01 e in the median, and by about 0.3 e at most, in perchlorates, where our DFT code's match a calculation with all the electrons."}, "notes": ["A Bader charge is not an oxidation state: in a salt it's usually smaller, and in an alloy it also counts how the atoms share the space.", "Our own script averages the atoms' charges, and gives any maximum of the density on a bond between two like atoms of a non-metal or metalloid to those atoms.", "Electrons between the atoms, as in an electride, count as an atom's unless the density has a maximum there.", "The remaining notes are on the crystal's structure and ground state.", "r²SCAN+U can choose the wrong magnetic order, or give one to a crystal that really has none."], "caution": "The crystal's structure or ground state is in some doubt; see the notes after the results.", "structure": {"cell": {"a": 8.346, "b": 8.669, "c": 6.262, "beta": 125.02}, "sites": [["Mg", "4c", 0.25, 0.25, 0], ["Mn", "4a", 0, 0, 0], ["Mn", "4d", 0.25, 0.25, 0.5], ["As", "4b", 0, 0.5, 0], ["O", "8f", 0.001, 0.2536, -0.0042], ["O", "8f", 0.2098, 0.0096, 0.9025]], "relaxed_in": "r²SCAN+U (U = 1.7 eV on Mn)", "starting_structure": "a calculated one from the Alexandria database"}, "values": {"mean_charges_e": {"Mg": 1.76, "Mn": 1.5, "As": 1.02, "O": -1.44}, "mean_basin_volumes_Å3": {"Mg": 5.2, "Mn": 9.9, "As": 15.2, "O": 13.1}}, "ground_state": {"method": "r²SCAN+U", "program": "our DFT code", "energy_above_hull_meV_per_atom": 378, "magnetic_order": "antiferromagnetic"}, "notes_on_the_results": {"notes": ["The remaining notes are on the crystal's structure and ground state.", "The crystal comes out as a metal with its U, which suits insulators: a U favours moments, and an order of charges or orbitals that would open a gap can be missed."]}, "run_times": {"this_property": ["Our DFT code, r²SCAN+U single point with Bader charges (16 atoms, 448 k-points, spin-polarised): 1.8 min on 16 vCPUs (AMD EPYC)."]}}